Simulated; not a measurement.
{"formula": "Ra3Nb2VO9", "space_group": "P-3m1", "property": "altermagnetism and spin splitting", "method": {"name": "r²SCAN+U (U = 1 eV on V)", "program": "dft", "known_error": "Its classing of a given order agreed with a second analysis for all 137 antiferromagnets in our tests, so it is as sure as the calculated order and structure."}, "notes": ["These values belong to the calculated collinear order, which may well not be the real one, and another order would have others.", "The values leave out spin–orbit coupling.", "The remaining notes are on the crystal's structure and ground state.", "Nearly all the compounds of Ra from which the hull is built are copies of like elements' compounds, so a missing competing phase is likelier than usual.", "In our tests on oxides, the gap in r²SCAN with a U missed measured ones by 0.5 eV on average, and was about as often too wide as too narrow.", "r²SCAN+U can choose the wrong magnetic order, or give one to a crystal that really has none."], "caution": "The crystal's structure or ground state is in some doubt; see the notes after the results.", "structure": {"cell": {"a": 5.86, "c": 7.191}, "sites": [["Ra", "1a", 0, 0, 0], ["Ra", "2d", "1/3", "2/3", 0.3341], ["Nb", "2d", "1/3", "2/3", 0.8235], ["V", "1b", 0, 0, 0.5], ["O", "3e", 0.5, 0, 0], ["O", "6i", 0.173, 0.827, 0.6756]], "relaxed_in": "r²SCAN+U (U = 1 eV on V)", "starting_structure": "a guess, made by putting other elements into another crystal's structure, with its cell estimated from like compounds, by learned potentials and a fit to DFT's volumes"}, "values": {"is_altermagnet": false, "largest_spin_moment_within_a_sphere_μB": 2.12}, "ground_state": {"method": "r²SCAN+U", "program": "dft", "energy_above_hull_meV_per_atom": 0, "magnetic_order": "antiferromagnetic"}, "notes_on_the_results": {"notes": ["In the calculated order, spins are opposed in 2/3 of the V–V pairs at 5.86 Å and in none at 7.19 Å. The real crystal's pattern can be another.", "It isn't an altermagnet, since a translation takes one spin's atoms to the other's, which makes the two spins' bands the same at every k-point. None of the orders that were searched is one.", "The remaining notes are on the crystal's structure and ground state.", "A non-collinear magnetic order, of which none was calculated, is likely to be lower."]}}